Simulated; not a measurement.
{"formula": "Ba2Sc2Sn2O", "space_group": "I4/mmm", "property": "plasma frequency and Fermi velocity", "method": {"name": "r²SCAN", "program": "The DFT code and BoltzTraP2 26.3.1", "known_error": "In our tests on 28 metals, its plasma frequencies missed the measured ones by 13% in the median and were mostly too high, most of all in the magnets Fe and FeSn, at 1.7 and 2.6 times the measured."}, "caution": "Some of these results are doubtful; see the notes after them.", "structure": {"cell": {"a": 4.629, "c": 18.158}, "sites": [["Ba", "4e", 0, 0, 0.1677], ["Sc", "4c", 0, 0.5, 0], ["Sn", "4e", 0, 0, 0.3885], ["O", "2a", 0, 0, 0]], "relaxed_in": "r²SCAN", "starting_structure": "a calculated one from the Alexandria database"}, "values": {"plasma_frequency_eV": null, "rms_fermi_velocity_1e5_m_per_s": null, "resistivity_times_mean_free_path_1e-16_ohm_m2": null}, "ground_state": {"method": "r²SCAN", "program": "dft", "energy_above_hull_meV_per_atom": 18, "magnetic_order": "none"}, "notes_on_the_results": {"notes": ["BoltzTraP2 interpolated the bands from 13427 irreducible k-points. The sums over the Fermi surface are at 300 K, without spin–orbit coupling. The plasma frequency is Drude's, unscreened. All electrons are taken to have one mean free path λ, which isn't calculated. Correlations that make electrons heavier are left out. The figures below failed a check, so they are only a guide, and aren't given as values.", "The plasma frequency is 0.32 eV in the ab plane and 0.11 along c, with a root mean square of 0.27. The root-mean-square velocity is 3.92 × 10⁵ m/s. On their own k-mesh, these sums have 0.005 states per eV and atom at the Fermi level.", "The resistivity times λ is 2500 × 10⁻¹⁶ Ω m² in the ab plane and 14000 along c, with a harmonic mean of 3500. A product of over 999 isn't given as a value, since it is only rough, and the k-mesh's noise can make it far too low.", "With under 0.02 states per eV and atom at the Fermi level the sums are unsure, since the k-meshes may miss or misjudge such small pockets of carriers.", "A plasma frequency under 0.2 eV may be mostly the k-mesh's noise.", "The remaining notes are on the crystal's structure and ground state.", "The ground state's bands, in r²SCAN, touch or overlap only slightly, and that functional can close a real gap."]}, "run_times": {"this_property": ["r²SCAN single point with band energies, 2 runs (7 atoms, 243 k-points): 13 s (bands at 48 k-points) and 18 s (bands at 108 k-points) on 4 vCPUs (AMD EPYC).", "r²SCAN single point with band energies, 16 runs (7 atoms, 243 k-points): from 8 s (bands at 320 k-points) to 39 s (bands at 2,685 k-points) on 16 vCPUs (AMD EPYC), summing to 5.9 min.", "BoltzTraP2, band interpolation and Boltzmann transport, 5 runs (7 atoms, 6 bands): from 2 s (108 irreducible k-points) to 16 s (1,635 irreducible k-points) on 4 vCPUs (Intel Xeon), summing to 29 s.", "BoltzTraP2, band interpolation and Boltzmann transport, 2 runs (7 atoms, 6 bands): 1.7 min (4,536 irreducible k-points) and 18 min (13,427 irreducible k-points) on 32 vCPUs (AMD EPYC).", "Together these used 12 vCPU-hours."]}}